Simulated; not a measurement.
{"formula": "YCrPoO6", "space_group": "P-31c", "property": "relaxed structure and formation energy", "method": {"name": "r²SCAN", "program": "our DFT code", "known_error": "On oxides and halides in our tests, it missed measured formation enthalpies by 0.07 eV per atom and volumes by 1% on average."}, "notes": ["DFT took every step of the relaxation. No distortion of lower symmetry was looked for, except any that an order of spins or orbitals brings, so the crystal may be unstable against one.", "The values with spin–orbit coupling rest on a further run, with no atom moved and the spins started along c. All the others leave it out. In our tests on six compounds, our DFT code and VASP differed by 0.01 eV per atom on average in the coupling's effect on the formation energy.", "The hull is built from a list of measured and predicted phases of these elements, in the same method. Most of those were relaxed by a learned potential and then loosely by DFT, which in a few left the potential's cell as it was.", "In our tests the cohesive energies of 22 transition metals missed by 0.4 eV per atom on average, and a compound carries its elements' errors in proportion.", "Without spin–orbit coupling, which lowers free atoms of Tl, Pb, Bi and Po, the cohesive energy is too high.", "The density takes Po's mass number as 209.", "Our list of phases has no other structure of this formula, so none was compared.", "Nearly all the compounds of Po from which the hull is built are copies of like elements' compounds, so a missing competing phase is likelier than usual.", "Polonium has no stable isotope, so this crystal is radioactive.", "Its gap is called direct or indirect in the zone of the magnetic cell, which is twice as large as the crystal's primitive cell and folds its bands.", "r²SCAN can choose the wrong magnetic order, or give one to a crystal that really has none."], "caution": "Some of these results are doubtful; see the notes after them.", "values": {"formation_energy_eV_per_atom": -2.119, "energy_above_hull_meV_per_atom": 136, "cohesive_energy_eV_per_atom": 5.1, "band_gap_eV": 0.75, "gap_is_direct": false, "least_direct_gap_eV": 0.79, "density_g_per_cm3": 6.38, "volume_Å3_per_atom": 12.89, "magnetic_order": "antiferromagnetic", "kind_of_order_is_decided_in_this_method": true, "net_moment_μB_per_formula_unit": 0.0, "formation_energy_with_spin_orbit_eV_per_atom": -2.038, "band_gap_with_spin_orbit_eV": 0.77, "dimensions_of_bonding": 3, "is_polar": false, "nearest_neighbours_Å": {"Cr–O": 1.95, "Po–O": 2.08, "Y–O": 2.3}, "neighbours": {"Y": "6 O at 2.30 Å [YO₆ octahedron]", "Cr": "6 O at 1.95 Å [CrO₆ octahedron, angles 86 to 92°]", "Po": "6 O at 2.08 Å [PoO₆ octahedron, angles 79 to 95°]", "O": "1 Cr at 1.95 Å, 1 Po at 2.08 Å and 1 Y at 2.30 Å"}, "shortest_distances_of_other_pairs_Å": {"Cr–Po": 3.04, "Y–Cr": 3.88, "Y–Po": 3.88}, "lowest_mixture_of_other_formulas": [{"formula": "YCrO4", "space_group": "C222", "share_of_atoms": 0.667, "formation_energy_eV_per_atom": -2.837, "structure_is_from": "the Materials Project"}, {"formula": "PoO2", "space_group": "Pbca", "share_of_atoms": 0.333, "formation_energy_eV_per_atom": -1.09, "structure_is_by_analogy": true}], "energy_above_that_mixture_meV_per_atom": 136}, "structure": {"cell": {"a": 5.258, "c": 9.692}, "sites": [["Y", "2b", 0, 0, 0], ["Cr", "2c", "1/3", "2/3", 0.25], ["Po", "2d", "2/3", "1/3", 0.25], ["O", "12i", -0.0191, 0.3466, 0.6375]], "relaxed_in": "r²SCAN", "before_relaxation": {"source": "a guess, made by putting other elements into another crystal's structure, with its cell estimated from like compounds, by learned potentials and a fit to DFT's volumes", "space_group": "P-31c", "cell": {"a": 5.317, "c": 9.423}, "sites": [["Y", "2b", 0, 0, 0], ["Cr", "2c", "1/3", "2/3", 0.25], ["Po", "2d", "2/3", "1/3", 0.25], ["O", "12i", 0.009, 0.3655, 0.6403]]}}, "notes_on_the_results": {"notes": ["Through its 6 O, Y shares corners with 6 Cr and 6 Po. Through its 6 O, Cr shares edges with 3 Po, and corners with 6 Y. Through its 6 O, Po shares edges with 3 Cr, and corners with 6 Y.", "The formation energy is relative to hcp Y (ferromagnetic in r²SCAN, unlike the real metal; the moments lower that metal by about 40 meV per Y atom), antiferromagnetic bcc Cr, simple cubic Po and O₂ molecules.", "The PoO₂ in the mixture lies 73 meV per atom below a measured form, which is in space group Fm-3m (COD 1534201).", "The relaxed crystal is itself among the listed phases, one built by analogy with a form of YCrTeO₆.", "A non-collinear magnetic order, of which none was calculated, is likely to be lower.", "Spin–orbit coupling changes the gap by at most a third, and on average narrows the direct gaps by under a third of the least one, so the bands are taken not to be inverted by it. Its band edges weren't searched for again with spin–orbit coupling, so its gap with that may be too wide.", "Without a U, the gap in r²SCAN of a compound with moments on an open d shell can be several times too narrow."]}, "run_times": {"relaxation_and_ground_state": ["Our DFT code, r²SCAN single point, 7 runs (18 atoms): from 12 s (75 k-points, light settings) to 43 s (100 k-points, spin-polarised, light settings) on 4 vCPUs (Intel Xeon), summing to 3.8 min.", "Our DFT code, r²SCAN single point, 11 runs (spin-polarised): from 22 s (18 atoms, 192 k-points) to 1.9 min (36 atoms, 90 k-points) on 16 vCPUs (Intel Xeon), summing to 8.5 min.", "Our DFT code, r²SCAN relaxation, 6 runs: from 18 s (18 atoms, 196 k-points, 2 steps) to 5.3 min (36 atoms, 54 k-points, spin-polarised, 9 steps) on 16 vCPUs, summing to 9.9 min.", "Our DFT code, r²SCAN single point with band energies, 3 runs (36 atoms, spin-polarised): from 41 s (24 k-points, bands at 13 k-points) to 2.9 min (90 k-points, bands at 114 k-points) on 16 vCPUs (Intel Xeon), summing to 5.0 min.", "Our DFT code, r²SCAN+SOC single point with band energies (36 atoms, 24 k-points, bands at 13 k-points): 3.1 min on 16 vCPUs (AMD EPYC).", "Together these used 7.3 vCPU-hours."]}}